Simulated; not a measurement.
{"formula": "CaMgTi2O6", "space_group": "C2/c", "property": "Bader charges", "method": {"name": "r²SCAN, with Bader's analysis of the density", "program": "our DFT code", "known_error": "In our tests on over 100 crystals, our DFT code's and VASP's mean charges of an element differed by 0.01 e in the median, and by about 0.3 e at most, in perchlorates, where our DFT code's match a calculation with all the electrons."}, "notes": ["Sites are numbered by element in the order of the structure's list, and are given only where an element's atoms differ by 0.05 e or more.", "A Bader charge is not an oxidation state: in a salt it's usually smaller, and in an alloy it also counts how the atoms share the space.", "Our own script averages the atoms' charges, and gives any maximum of the density on a bond between two like atoms of a non-metal or metalloid to those atoms.", "The remaining notes are on the crystal's structure and ground state.", "In a wide-gap oxide of Ti, V, Nb, Ta, Mo or W, the gap in r²SCAN is typically 0 to 15% below the measured edge of absorption, by our tests."], "caution": "The crystal's structure or ground state is in some doubt; see the notes after the results.", "structure": {"cell": {"a": 10.336, "b": 8.922, "c": 5.662, "beta": 106.51}, "sites": [["Ca", "4e", 0, 0.1945, 0.25], ["Mg", "4e", 0, 0.5807, 0.25], ["Ti", "8f", 0.2135, 0.0995, 0.7732], ["O", "8f", 0.1047, 0.4009, 0.1301], ["O", "8f", 0.1356, 0.0235, 0.0054], ["O", "8f", 0.1399, 0.2727, 0.668]], "relaxed_in": "r²SCAN", "starting_structure": "a calculated one from the Open Quantum Materials Database"}, "values": {"mean_charges_e": {"Ca": 1.63, "Mg": 1.77, "Ti": 2.23, "O": -1.31}, "charges_of_unlike_sites_e": {"O1": -1.38, "O2": -1.27, "O3": -1.28}, "mean_basin_volumes_Å3": {"Ca": 12.0, "Mg": 4.8, "Ti": 8.1, "O": 15.4}}, "ground_state": {"method": "r²SCAN", "program": "our DFT code", "energy_above_hull_meV_per_atom": 71, "magnetic_order": "none"}, "notes_on_the_results": {"notes": ["The remaining notes are on the crystal's structure and ground state.", "Started from a learned potential's guess instead, DFT relaxes the crystal into another form, with space group C2/c and 12.27 Å³ per atom, which is 8 meV per atom lower, and which the energy above the hull doesn't count."]}, "run_times": {"this_property": ["Our DFT code, r²SCAN single point with Bader charges (20 atoms, 168 k-points): 10 s on 16 vCPUs (Intel Xeon)."]}}